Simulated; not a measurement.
{"formula": "PdCu5Au2", "space_group": "I4/mmm", "property": "orbital make-up of the electronic states", "method": {"name": "r²SCAN, with Löwdin's projections of the states", "program": "our DFT code", "known_error": "In our tests on 61 crystals, our DFT code and VASP agreed within 0.05 eV on a centre and 1 point on a share nine times in ten, but another choice of orbitals often changes a share by 10 to 60% of itself, and typically moves a centre by 0.1 eV, or by 0.3 for an early metal's d and 0.7 for a metal's p."}, "notes": ["Our DFT code projects the states on free atoms' orbitals, made orthogonal by Löwdin's method, and our own script averages over energy, so counts and shares are approximate.", "A shell's centre is the mean energy of the middle 80% of its filled states, over all its element's atoms, and its marks are the means around their 10% and 90% points. Its count includes its share of the bonds, so a formally empty shell has one too.", "Energies are from the Fermi level, and states are counted down to −12 eV. A shell may have gaps between its marks, so its centre is a mean and needn't be a level. Weight in a distant band can pull a mark far out, and the centre too.", "Densities of states are of both spins, and are converged to about 5%, except beside narrow peaks and in dips. Those at the Fermi level are averaged over about 0.1 eV, so beside a steep edge they take in its tail.", "These states are calculated without spin–orbit coupling, which would split Au 5d."], "caution": "Some of these results are doubtful; see the notes after them.", "structure": {"cell": {"a": 5.46, "c": 7.226}, "sites": [["Pd", "2a", 0, 0, 0], ["Cu", "2b", 0, 0, 0.5], ["Cu", "8f", 0.25, 0.25, 0.25], ["Au", "4c", 0, 0.5, 0]], "relaxed_in": "r²SCAN", "starting_structure": "a calculated one from the Alexandria database"}, "values": {"filled_shells": {"Pd 4d": {"electrons_per_atom": 9.5, "centre_eV": -2.93, "lower_mark_eV": -5.6, "upper_mark_eV": -1.2}, "Cu 3d": {"electrons_per_atom": 9.8, "centre_eV": -2.55, "lower_mark_eV": -4.2, "upper_mark_eV": -1.5}, "Au 5d": {"electrons_per_atom": 9.7, "centre_eV": -5.04, "lower_mark_eV": -6.3, "upper_mark_eV": -2.2}}, "states_at_the_fermi_level_per_eV_per_atom": 0.26, "mean_states_per_eV_per_atom_in_ranges_from_the_fermi_level": {"−1.5 to 0 eV": 0.67, "−0.3 to 0 eV": 0.26, "0 to 0.3 eV": 0.24, "0 to 1.5 eV": 0.27}, "shares_at_the_fermi_level_percent": {"Cu 3d": 24, "Pd 4d": 10, "Au 5d": 7, "the rest": 59}, "states_at_the_fermi_level_per_eV_per_atom_of_its_element": {"Pd 4d": 0.2, "Cu 3d": 0.1, "Au 5d": 0.077}}, "ground_state": {"method": "r²SCAN", "program": "our DFT code", "energy_above_hull_meV_per_atom": 10, "magnetic_order": "none"}, "notes_on_the_results": {"notes": ["Within 1.5 eV of the Fermi level the density of states, per eV and atom and averaged over about 0.1 eV, is highest (2.31) at the lower end of that range. Within 1.5 eV of the Fermi level it is lowest (0.22) at +0.30 eV.", "The rest of the states lies in shells that aren't named, such as most elements' outer s, or in no orbital, as between the atoms. At the Fermi level it is so large that the named shells are a poor description. Most metals' empty p shells aren't projected on, so their neighbours' counts and shares take in part of that weight."]}, "run_times": {"this_property": ["Our DFT code, r²SCAN single point with density of states (8 atoms, 9×9×9 k-mesh, 17×17×17 k-mesh for the density of states): 21 s on 16 vCPUs (AMD EPYC)."]}}